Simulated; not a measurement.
{"formula": "YbAg2Se2", "space_group": "P-3m1", "property": "relaxed structure and formation energy", "method": {"name": "r²SCAN", "program": "our DFT code", "known_error": "On compounds other than oxides and halides in our tests, it missed measured formation enthalpies by 0.06 eV per atom and volumes by 1.6% on average. Its competing phases and elements may have used any of our builds. Put on one zero, their energies agreed within 0.13 meV per atom in nine of ten, but about one magnetic run in fifty ended in another state."}, "notes": ["A learned potential took the relaxation's first steps, and DFT finished it. No distortion of lower symmetry was looked for, except any that an order of spins or orbitals brings, so the crystal may be unstable against one.", "The hull is built from a list of measured and predicted phases of these elements, in the same method. Most of those were relaxed by a learned potential and then loosely by DFT, which in a few left the potential's cell as it was.", "In our tests the cohesive energies of 22 transition metals missed by 0.4 eV per atom on average, and a compound carries its elements' errors in proportion.", "The formation energy is relative to fcc Ag, fcc Yb and trigonal Se.", "Our list of phases has no other structure of this formula, so none was compared.", "r²SCAN binds trivalent Yb too weakly, by about 0.6 eV for each Yb atom beyond its usual error, and divalent YbCl₂ by 0.4, in our tests against measurement."], "caution": "Some of these results are doubtful; see the notes after them.", "structure": {"cell": {"a": 4.313, "c": 7.106}, "sites": [["Ag", "2d", "1/3", "2/3", 0.3887], ["Yb", "1a", 0, 0, 0], ["Se", "2d", "1/3", "2/3", 0.7789]], "relaxed_in": "r²SCAN", "before_relaxation": {"source": "a calculated one from the Open Quantum Materials Database", "space_group": "P-3m1", "cell": {"a": 4.342, "c": 6.962}, "sites": [["Ag", "2d", "1/3", "2/3", 0.3775], ["Yb", "1a", 0, 0, 0], ["Se", "2d", "1/3", "2/3", 0.7788]]}}, "values": {"formation_energy_eV_per_atom": -0.967, "energy_above_hull_meV_per_atom": 50, "cohesive_energy_eV_per_atom": 3.53, "band_gap_eV": 0.0, "states_at_fermi_level_per_eV_per_atom": 0.3, "unenhanced_sommerfeld_coefficient_mJ_per_K2_per_mol_of_atoms": 0.72, "density_g_per_cm3": 7.93, "volume_Å3_per_atom": 22.9, "magnetic_order": "none", "formation_energy_with_spin_orbit_eV_per_atom": -0.953, "band_gap_with_spin_orbit_eV": 0.0, "states_at_fermi_level_with_spin_orbit_per_eV_per_atom": null, "dimensions_of_bonding": 3, "is_polar": false, "nearest_neighbours_Å": {"Ag–Se": 2.76, "Yb–Se": 2.94}, "neighbours": {"Ag": "4 Se (3 at 2.76 and 1 at 2.77 Å) and 3 Ag at 2.95 Å [AgSe₄ tetrahedron, angles 103 to 116°]", "Yb": "6 Se at 2.94 Å [YbSe₆ octahedron, angles 86 to 94°]", "Se": "4 Ag (3 at 2.76 and 1 at 2.77 Å) and 3 Yb at 2.94 Å"}, "shortest_distances_of_other_pairs_Å": {"Ag–Yb": 3.72}, "lowest_mixture_of_other_formulas": [{"formula": "Yb3Se4", "space_group": "C2/m", "share_of_atoms": 0.467, "formation_energy_eV_per_atom": -2.066, "structure_is_by_analogy": true}, {"formula": "Ag2Se", "space_group": "P2_12_12_1", "share_of_atoms": 0.4, "formation_energy_eV_per_atom": -0.132, "structure_is_from": "the Materials Project"}, {"formula": "Ag", "share_of_atoms": 0.133}], "energy_above_that_mixture_meV_per_atom": 50}, "notes_on_the_results": {"notes": ["The values with spin–orbit coupling rest on a further run, with no atom moved. All the others leave it out. In our tests on six compounds, our DFT code and VASP differed by 0.01 eV per atom on average in the coupling's effect on the formation energy. The states vary steeply with energy near the Fermi level, so their average can be far from the density at that level itself.", "The states at the Fermi level are averaged over about 0.1 eV. Its bands overlap so little that this average may be what gives it most of them, so they and the Sommerfeld coefficient are only rough.", "Through its 4 Se, Ag shares edges with 3 Ag and 3 Yb, and corners with 6 Ag (Ag–Se–Ag 103°) and 6 Yb. Through its 6 Se, Yb shares edges with 6 Ag and 6 Yb, and corners with 12 Ag.", "No lower state came from starting with parallel spins.", "Any gap is under 0.05 eV, as the valence and conduction bands touch or nearly do. They are at most 0.01 eV apart. r²SCAN puts ytterbium's filled 4f states too high, which often closes a gap. In that functional the crystal's electrons nearly fill whole bands, so the real one may well be a semiconductor."]}, "run_times": {"relaxation_and_ground_state": ["The learned potential PET-MAD, first guess at the structure, which DFT may not use (5 atoms): 8 s on 4 vCPUs (Intel Xeon).", "Our DFT code, r²SCAN single point, 5 runs (5 atoms): from 4 s (320 k-points, light settings) to 8 s (972 k-points) on 4 vCPUs (AMD EPYC), summing to 27 s.", "Our DFT code, r²SCAN relaxation (5 atoms, 375 k-points, 5 steps): 7 s on 4 vCPUs (AMD EPYC).", "Our DFT code, r²SCAN single point with band energies (5 atoms, 450 k-points, bands at 255 k-points): 9 s on 4 vCPUs (AMD EPYC).", "Our DFT code, r²SCAN single point with density of states (5 atoms, 196 k-points, 1,568-point k-mesh for the density of states): 7 s on 4 vCPUs (AMD EPYC).", "Our DFT code, r²SCAN+SOC single point with density of states (5 atoms, 196 k-points, 1,568-point k-mesh for the density of states): 35 s on 16 vCPUs (Intel Xeon).", "Together these used 13 vCPU-minutes."]}}